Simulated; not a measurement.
{"formula": "La2MgNi4Sb3", "space_group": "P-4m2", "property": "orbital make-up of the electronic states", "method": {"name": "r²SCAN, with Löwdin's projections of the states", "program": "our DFT code", "known_error": "In our tests on 61 crystals, our DFT code and VASP agreed within 0.05 eV on a centre and 1 point on a share nine times in ten, but another choice of orbitals often changes a share by 10 to 60% of itself, and typically moves a centre by 0.1 eV, or by 0.3 for an early metal's d and 0.7 for a metal's p."}, "notes": ["Our DFT code projects the states on free atoms' orbitals, made orthogonal by Löwdin's method, and our own script averages over energy, so counts and shares are approximate.", "A shell's centre is the mean energy of the middle 80% of its filled states, over all its element's atoms, and its marks are the means around their 10% and 90% points. Its count includes its share of the bonds, so a formally empty shell has one too.", "Energies are from the Fermi level, and states are counted down to −12 eV, or −17 for La 5d, Sb 5s and Sb 5p. A shell may have gaps between its marks, so its centre is a mean and needn't be a level. Weight in a distant band can pull a mark far out, and the centre too.", "Densities of states are of both spins, and are converged to about 5%, except beside narrow peaks and in dips. Those at the Fermi level are averaged over about 0.1 eV, so beside a steep edge they take in its tail.", "The rest of the states lies in shells that aren't named, such as most elements' outer s, or in no orbital, as between the atoms. Most metals' empty p shells aren't projected on, so their neighbours' counts and shares take in part of that weight.", "The d shell of La is wide enough to take in part of the neighbours' states, so its weight in the filled states and at the Fermi level can be too high.", "The f shell of La is empty in the free atom, so its count is mixed in from other states, and its weight in the filled states and at the Fermi level depends much on the projection.", "These states are calculated without spin–orbit coupling, which would split Sb 5p."], "structure": {"cell": {"a": 4.38, "c": 10.326}, "sites": [["La", "2g", 0, 0.5, 0.2628], ["Mg", "1a", 0, 0, 0], ["Ni", "1c", 0.5, 0.5, 0.5], ["Ni", "1d", 0, 0, 0.5], ["Ni", "2g", 0, 0.5, 0.8691], ["Sb", "1b", 0.5, 0.5, 0], ["Sb", "2g", 0, 0.5, 0.6273]], "relaxed_in": "r²SCAN", "starting_structure": "a calculated one from the Alexandria database"}, "values": {"filled_shells": {"La 5d": {"electrons_per_atom": 2.4, "centre_eV": -2.46, "lower_mark_eV": null, "upper_mark_eV": -0.3}, "La 4f": {"electrons_per_atom": 0.2, "centre_eV": -1.74, "lower_mark_eV": -4.6, "upper_mark_eV": -0.2}, "Ni 3d": {"electrons_per_atom": 9.0, "centre_eV": -1.72, "lower_mark_eV": -3.0, "upper_mark_eV": -0.8}, "Sb 5s": {"electrons_per_atom": 1.5, "centre_eV": -10.17, "lower_mark_eV": -10.8, "upper_mark_eV": -7.1}, "Sb 5p": {"electrons_per_atom": 3.7, "centre_eV": -3.65, "lower_mark_eV": -5.4, "upper_mark_eV": -1.2}}, "states_at_the_fermi_level_per_eV_per_atom": 0.56, "mean_states_per_eV_per_atom_in_ranges_from_the_fermi_level": {"−1.5 to 0 eV": 1.04, "−0.3 to 0 eV": 0.64, "0 to 0.3 eV": 0.47, "0 to 1.5 eV": 0.36}, "shares_at_the_fermi_level_percent": {"Ni 3d": 36, "La 5d": 28, "Sb 5p": 15, "La 4f": 3, "Sb 5s": 1, "the rest": 16}, "states_at_the_fermi_level_per_eV_per_atom_of_its_element": {"La 5d": 0.78, "La 4f": 0.097, "Ni 3d": 0.5, "Sb 5s": 0.022, "Sb 5p": 0.28}}, "ground_state": {"method": "r²SCAN", "program": "our DFT code", "energy_above_hull_meV_per_atom": 45, "magnetic_order": "none"}, "notes_on_the_results": {"notes": ["Part of La 5d lies far down, among the s bands, which pull its lower mark down to −7.4 eV, so that isn't given as a value.", "Within 1.5 eV of the Fermi level the density of states, per eV and atom and averaged over about 0.1 eV, is highest (3.20) at the lower end of that range. Within 1.5 eV of the Fermi level it is lowest (0.16) at +1.05 eV."]}, "run_times": {"this_property": ["Our DFT code, r²SCAN single point with density of states (10 atoms, 256 k-points, 1,575-point k-mesh for the density of states): 34 s on 16 vCPUs (AMD EPYC)."]}}